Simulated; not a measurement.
{"formula": "RbSrInTe3", "space_group": "Cmcm", "property": "Bader charges", "method": {"name": "r²SCAN+rVV10, with Bader's analysis of the density", "program": "our DFT code", "known_error": "In our tests on over 100 crystals, our DFT code's and VASP's mean charges of an element differed by 0.01 e in the median, and by about 0.3 e at most, in perchlorates, where our DFT code's match a calculation with all the electrons."}, "notes": ["A Bader charge is not an oxidation state: in a salt it's usually smaller, and in an alloy it also counts how the atoms share the space.", "Our own script averages the atoms' charges, and gives any maximum of the density on a bond between two like atoms of a non-metal or metalloid to those atoms.", "The values leave out spin–orbit coupling.", "The remaining notes are on the crystal's structure and ground state.", "Without spin–orbit coupling, a narrow gap in r²SCAN+rVV10 of a compound of Sb, Te, Hg or Tl can be too wide as well as too narrow.", "With spin–orbit coupling a gap in r²SCAN+rVV10 is usually too narrow, so it needn't be nearer the real one than the gap without."], "structure": {"cell": {"a": 4.628, "b": 16.003, "c": 12.654}, "sites": [["Rb", "4c", 0, 0.2543, 0.25], ["Sr", "4a", 0, 0, 0], ["In", "4c", 0, 0.5457, 0.25], ["Te", "4c", 0, 0.9338, 0.25], ["Te", "8f", 0, 0.3608, 0.5677]], "relaxed_in": "r²SCAN+rVV10", "starting_structure": "a calculated one from the Open Quantum Materials Database"}, "values": {"mean_charges_e": {"Rb": 0.81, "Sr": 1.48, "In": 0.73, "Te": -1.0}, "mean_basin_volumes_Å3": {"Rb": 30.4, "Sr": 20.3, "In": 23.9, "Te": 53.2}}, "ground_state": {"method": "r²SCAN+rVV10", "program": "our DFT code", "energy_above_hull_meV_per_atom": 47, "magnetic_order": "none"}, "run_times": {"this_property": ["Our DFT code, r²SCAN+rVV10 single point with Bader charges (12 atoms, 96 k-points): 63 s on 4 vCPUs (Intel Xeon)."]}}